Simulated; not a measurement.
{"formula": "ZrV2", "space_group": "Fd-3m", "property": "relaxed structure and ground state", "method": {"name": "PBE+D3", "program": "dft", "in_general": "The crystal is relaxed with density functional theory in a plane-wave PAW code, using PBE+D3, with spin. That is PBE, a GGA functional, with the D3(BJ) correction for dispersion forces. DFT starts from a learned potential's guess (PET-MAD or PET-OMat) where that lies near the starting structure, and from the starting structure too where the guess goes far. A few collinear magnetic orders are tried wherever a moment survives, and the relaxation keeps the starting symmetry unless such an order lowers it. All this is at 0 K, for perfectly ordered crystals, without zero-point energy, spin–orbit coupling or a Hubbard U."}, "structure": {"origin_choice": 2, "cell": {"a": 7.243}, "sites": [["Zr", "8a", 0.125, 0.125, 0.125], ["V", "16d", 0.5, 0.5, 0.5]], "relaxed_in": "PBE+D3", "starting_structure": "a measured one from the Crystallography Open Database", "before_relaxation": {"space_group": "Fd-3m", "origin_choice": 2, "cell": {"a": 7.439}, "sites": [["Zr", "8a", 0.125, 0.125, 0.125], ["V", "16d", 0.5, 0.5, 0.5]]}}, "values": {"volume_Å3_per_atom": 15.83, "density_g_per_cm3": 6.75, "formation_energy_eV_per_atom": 0.06, "band_gap_eV": 0.0, "magnetic_order": "none"}, "measured": ["Measured at an unlisted temperature: a = 7.439 Å (Physica Status Solidi, Sectio A: Applied Research 31, 655, 1975; COD 1539828). The relaxed volume is 7.7% smaller."], "notes_on_the_results": {"notes": ["Relaxed ZrV₂: space group Fd-3m, 6 atoms in the primitive cell, 15.83 Å³ per atom, 6.75 g/cm³", "Neighbours: Zr has 12 V at 3.00 Å and 4 Zr at 3.14 Å. V has 6 V at 2.56 Å and 6 Zr at 3.00 Å [icosahedron].", "Formation energy: 0.060 eV per atom, from hcp Zr (space group P6_3/mmc) and bcc V (space group Im-3m).", "Magnetism: no moments. No lower state came from starting with parallel or opposed spins.", "Band gap (PBE+D3): none, so it is a metal. The density of states at the Fermi level, averaged over about 0.1 eV, is 1.72 per eV per atom."]}, "run_times": {"this_calculation": ["PBE+D3 single point, 12 runs: from 4 s (6 atoms, 7×7×7 k-mesh, light settings) to 22 s (12 atoms, 256 k-points, spin-polarised, light settings) on 4 vCPUs, summing to 2.1 min.", "PBE+D3 relaxation (6 atoms, 7×7×7 k-mesh, 5 steps): 8 s on 4 vCPUs (Intel Xeon).", "PBE+D3 single point with band energies (6 atoms, 8×8×8 k-mesh, bands at 96 k-points): 12 s on 4 vCPUs (Intel Xeon).", "s-dftd3, D3 dispersion energies at several volumes (6 atoms): 1 s on 4 vCPUs (Intel Xeon).", "Together these used 9.7 vCPU-minutes."]}}